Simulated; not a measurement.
{"formula": "Cu2SiS3", "space_group": "Cmc2_1", "property": "point defect", "of": {"defect": "interstitial Si"}, "method": {"name": "HSE06 supercell at one k-point, with the atoms relaxed from where r²SCAN left them after a search in PBEsol, and corrected for its size, with r²SCAN's changes of energy in a larger supercell of 144 atoms", "program": "VASP 6.6.1, with our DFT code for the band gap and the permittivities, and pydefect 0.10.1 for the correction", "known_error": "This sort of defect wasn't checked systematically, but donors' levels deeper than 0.1 eV were 0.3 eV from measured ones on average, and anion vacancies' 0.5 eV; those tests had no larger supercell and no relaxation in the hybrid."}, "notes": ["Charges from +4 to −2 were calculated, in a supercell of 72 atoms whose images lie 10.9 Å apart. There, at one mean-value k-point, away from Γ, VASP relaxed 55 defect structures with PBEsol, and then, with r²SCAN, the best at each charge that the defect held. A relaxation stops, often at its first step in the second functional, once it is predicted to gain under 4 meV more in the first or 8 meV in the second, and that gain is counted. One that runs out of steps may have up to 50 meV left. The size correction (after Kumagai and Oba) uses a static permittivity of 9.0 to 10.6 by axis.", "Each charge's spin was chosen in PBEsol, at a k-point that splits degenerate levels, so a higher one may be the true one. Only its likeliest places were calculated, so a lower one may have been missed. Only the nearest neighbours are listed, so longer bonds may be left out.", "The remaining notes are on the crystal's structure and ground state.", "r²SCAN puts Cu's and Ag's filled d levels too high, so such a compound's gap is typically 0.6 to 1.1 eV too narrow, and can close."], "caution": "Some of these results are doubtful; see the notes after them.", "values": {"host_band_gap_eV": 2.46, "stable_charges": [2, 0, -1, -2], "transition_levels": [{"charges": "+2/0", "above_valence_band_eV": 0.52, "below_conduction_band_eV": 1.94}, {"charges": "0/-1", "above_valence_band_eV": 1.14, "below_conduction_band_eV": 1.32}, {"charges": "-1/-2", "above_valence_band_eV": 1.61, "below_conduction_band_eV": 0.86}], "capture_of_a_carrier": {"charge_before": 0, "captures": "electron", "zero_phonon_line_eV": 1.32, "relaxation_energy_eV": 0.42, "mean_phonon_energy_meV": 34, "huang_rhys_factor": 12.6, "classical_barrier_to_nonradiative_capture_eV": 0.47, "emission_peak_if_radiative_eV": 0.89, "emission_width_at_300_K_eV": 0.37}}, "structure": {"cell": {"a": 10.912, "b": 6.351, "c": 6.043}, "sites": [["Cu", "8b", 0.1614, 0.1638, 0], ["Si", "4a", 0, 0.3309, 0.471], ["S", "4a", 0, 0.3448, 0.8429], ["S", "8b", 0.1616, 0.177, 0.375]], "relaxed_in": "r²SCAN", "starting_structure": "a calculated one from the Materials Project"}, "ground_state": {"method": "r²SCAN", "program": "our DFT code", "energy_above_hull_meV_per_atom": 8, "magnetic_order": "none"}, "notes_on_the_results": {"notes": ["VASP then relaxed the perfect cell and five of the defect's structures in HSE06, on the same lattice. The perfect cell's atoms moved by up to 0.03 Å, which gained 0.14 eV, and the defect's structures were given the same moves beforehand. The valence-band top is the perfect cell's highest level, moved by r²SCAN's step from its k-point to the true top. The gap of 2.46 eV is HSE06's by our DFT code on r²SCAN's structure, plus the 0.07 eV by which relaxing widened it at the cell's k-point.", "With r²SCAN, VASP also relaxed the states that are stable or nearly so in a larger supercell, of 144 atoms whose images lie 14.0 Å apart, and corrected them likewise. That changed their energies by −0.02 eV at +2, +0.07 eV at +1, −0.04 eV at 0, −0.11 eV at −1 and −0.28 eV at −2. HSE06 wasn't run in that cell, and its energies at those charges are given the same changes. A still larger cell might move a level by up to as much again, either way.", "As the Fermi level rises through the gap, the defect's charge goes from +2 to 0, then −1, then −2. (+2/0) lies 0.52 eV above the valence-band top and 1.94 eV below the conduction-band bottom. It takes more than one electron at once (negative U), and there the charge +1 lies 0.40 eV higher. (0/−1) lies 1.14 eV above the valence-band top and 1.32 eV below the conduction-band bottom. (−1/−2) lies 1.61 eV above the valence-band top and 0.86 eV below the conduction-band bottom.", "Counting from the valence-band top, the study from r²SCAN's energies, in HSE06's gap of 2.39 eV on r²SCAN's structure, has (+2/0) at 0.49 eV; (0/−1) at 1.33 eV; (−1/−2) at 1.76 eV.", "At a charge of +2, it has 3 S at 2.38 to 2.42 Å and 3 Cu at 2.39 to 2.51 Å. At a charge of 0, it has 1 S at 2.04 Å, 2 Si at 2.24 to 2.30 Å and 1 Cu at 2.42 Å, and one S atom has moved 1.6 Å away from it. At a charge of −1, with one unpaired electron and 63% of the atoms' spin on one Si, one Cu and one S, it has 1 S at 2.10 Å, 2 Si at 2.24 to 2.28 Å and 1 Cu at 2.38 Å, and one S atom has moved 1.5 Å away from it. At a charge of −2, it has 1 S at 2.14 Å, 2 Si at 2.24 to 2.27 Å and 1 Cu at 2.34 Å, and one S atom has moved 1.4 Å away from it.", "The defect's own relaxation in HSE06 gained 0.06 eV at +2, 0.06 eV at +1, 0.05 eV at 0, 0.05 eV at −1 and 0.10 eV at −2.", "At a charge of 0 the defect can capture an electron from the conduction-band bottom, which frees 1.32 eV. The atoms then move, by 2.9 amu^½ Å in mass-weighted distance, and give 0.42 eV to phonons, so the emission peaks at 0.89 eV. Of that relaxation, 0.06 eV is the correction for the cell's size, mostly for the ions' polarisation beyond it. The motion and its forces are only those within the cell. By the forces that set off that motion, the phonons' mean energy is 34 meV, and so the Huang–Rhys factor is 13. That makes the band 0.28 eV wide at half its height in the cold, and 0.37 eV at 300 K. The two states' parabolas cross 0.47 eV up, which is the classical barrier to capture without light. Any error in HSE06's gap passes into these energies. Stiff modes rule the phonons' mean energy, so the Huang–Rhys factor is a lower bound. In our one test, HSE06 put the emission of C in GaN 0.6 eV too low.", "HSE06 often makes so wide a gap too narrow, by a few tenths of an eV or, in the widest, by over 2 eV, so levels may lie further from one edge or both than is given, and one just inside the true gap may be missed.", "Another form of this crystal is 2 meV per atom lower, so this one may be unstable to a distortion that this supercell can't hold."]}, "run_times": {"this_property": ["Our DFT code, r²SCAN single point (12 atoms, 48 k-points): 7 s on 4 vCPUs (AMD EPYC).", "Our DFT code, HSE06 single point with band energies (12 atoms, 60 k-points, bands at 7 k-points): 1.8 min on 16 vCPUs (AMD EPYC).", "Our DFT code, r²SCAN single point with band energies (12 atoms, 90 k-points, bands at 4 k-points): 15 s on 4 vCPUs (AMD EPYC).", "Our DFT code, r²SCAN DFPT Γ-point phonons, permittivity and Born charges with their ground state (12 atoms, 72 k-points, further k-points of its own for the field's response): 42 s on 16 vCPUs (AMD EPYC).", "pydefect, finite-size charge corrections, 57 runs: 2 to 3 s each on 4 vCPUs, summing to 2.3 min.", "Its runs, timed or not, include those on the perfect crystal, and the semilocal search for the defect's structures."]}}